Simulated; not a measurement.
{"title": "Diffusion of Ir through hexagonal VN, by N vacancies", "series": ["Guests in hexagonal VN, on the N site", "Ir in conducting nitrides, on a non-metal's site"], "method": "Plane-wave PAW DFT in our DFT code, in a neutral periodic cell of the ideal crystal, of fixed size, at 0 K, with no zero-point energy or spin–orbit coupling. The learned potential PET-OMat-S 1.0 proposed starting structures, and gives none of the values. r²SCAN relaxed them with quicker settings: a 2×2×2 k-mesh, a smearing of 0.2 eV, coarser grids, larger cores for a host's late metals, and plane waves that fade out around 390 eV. r²SCAN's energies are single points at those structures, on a 6×6×6 mesh (interpolated from a coarser one) with that cutoff at 570 eV and a search for lower electronic and magnetic states, and are extrapolated from a smearing of 0.1 eV to none. PBEsol, RPBE and optB86b-vdW gave single points on the coarse mesh, with spin only where r²SCAN has moments and with those structures stretched to each one's own lattice, and take r²SCAN's correction for the mesh.", "search": "The potential found 12 forms and tried 82 paths between them. r²SCAN then made 16 relaxations, screened the saddles that could matter by single points, and made 13 climbing-image elastic bands, from bent starts. No saddle's vibrations were calculated. The search allows one vacancy, within 4.8 Å of the guest, and at most one host atom on a wrong site, so it leaves out clusters of vacancies. This is diffusion through the perfect lattice, while in a real film grain boundaries are often much faster.", "definitions": "The migration barrier is the highest saddle of the lowest path found on which the guest can travel without end, over the defect's lowest form. The pair has to travel as a whole, so the vacancy must also get round the guest, or leave it and come back. A binding energy is positive where the two attract. The activation energies are the highest saddle over the lone guest on its site, with and without the cost of making the vacancy, and hold at low temperature while few guests are paired. But where a vacancy costs less than the binding energy, most guests on these sites are paired in equilibrium, so the one with equilibrium vacancies counts from the pair, and equals the migration barrier. Clusters aren't allowed for. A guest that prefers another sort of site has to pay that difference too. A removed host atom goes to a reservoir at either of two limits. Each is where the host meets that pure element (body-centred cubic V; N₂ gas) or, if that comes first, where the other element's vacancies cost nothing. Each method has its own limits, which are named as in r²SCAN. These are outer bounds, which ignore antisites, the host's other compounds and any that the guest would form. A relaxation volume is by how much the defect would swell the crystal at a fixed shape (which the bulk modulus also assumes), and directions are on the conventional cell's three axes.", "known_errors": "Against measurements, the main method's activation energies with equilibrium vacancies, taken at a pure element's chemical potential or midway between the two and not at these records' narrower limits, were 51% off on average (2.25 eV, and at worst 101% too high, for Mo in MoSi₂) for 10 cases in TiC, ZrC, NbC, NiAl, MoSi₂, TiSi₂, CoSi₂ and TiN, and 9 were too high. That misses our mark for the values. The other functionals erred alike. The cell's size and the search's limits explain a part. The rest, which wasn't tested, is probably that real samples are off stoichiometry, and diffuse by clusters of defects or along boundaries. So diffusion in a real film may be many decades faster. The barrier wasn't checked apart from the other terms. In tests, a final mesh 1.6 times as dense moved 9 barriers by 0.01 eV on average (0.4% of their size, and 0.03 eV at most), and 21 vacancies' formation energies by 0.03 eV on average (1.4% of their size, and 0.13 eV at most). Cells of twice the size moved 14 barriers by 0.09 eV on average (3.0% of their size, and 0.39 eV at most), and 12 vacancies' formation energies by 0.07 eV on average (2.3% of their size, and 0.29 eV at most). VASP in our DFT code's place moved 7 barriers by 0.01 eV on average (0.3% of their size, and 0.02 eV at most), and 4 vacancies' formation energies by 0.01 eV on average (0.3% of their size, and 0.02 eV at most). The search can miss a lower path or form. Of 53 routes that a test searched again, twice as hard and with other potentials, 4 ended with a saddle or a resting form over 0.1 eV lower, and 2 with one that much higher, by up to 23% of the barrier. Binding energies are less sure in proportion. The denser mesh moved 7 of them by 0.03 eV on average (9% of their size, and 0.06 eV at most), and the larger cells moved 10 by 0.04 eV (10%, and 0.14 eV at most).", "doubts": ["Some of these results are doubtful; see the notes after them."], "host": {"name": "hexagonal VN", "structure": "WC type", "space_group": "P-6m2 (187)", "r²SCAN lattice constants, Å": [2.728, 2.728, 2.633], "r²SCAN bulk modulus, GPa": 359, "supercell": "128 sites, at least 10.53 Å from their images", "formation energy, eV per atom": {"r²SCAN": -1.35, "PBEsol": -1.38, "RPBE": -0.97, "optB86b-vdW": -1.37}, "r²SCAN mean Bader charges, e": {"V": 1.49, "N": -1.49}, "r²SCAN chemical potentials, in eV from the pure elements'": {"V-rich": {"V": 0.0, "N": -2.71}, "N-rich": {"V": -2.71, "N": 0.0}}}, "values": {"migration barrier, eV": {"r²SCAN": 3.9, "PBEsol": 3.88, "RPBE": 3.43, "optB86b-vdW": 3.79}, "vacancy's formation energy, eV": {"against pure N": {"r²SCAN": 3.86, "PBEsol": 3.91, "RPBE": 2.97, "optB86b-vdW": 3.89}, "V-rich": {"r²SCAN": 1.16, "PBEsol": 1.15, "RPBE": 1.02, "optB86b-vdW": 1.16}, "N-rich": {"r²SCAN": 3.86, "PBEsol": 3.91, "RPBE": 2.97, "optB86b-vdW": 3.89}}, "activation energy with equilibrium vacancies, eV": {"V-rich": {"r²SCAN": 3.9, "PBEsol": 3.88, "RPBE": 3.43, "optB86b-vdW": 3.79}, "N-rich": {"r²SCAN": 6.18, "PBEsol": 6.19, "RPBE": 5.03, "optB86b-vdW": 6.12}}, "binding energy of the lowest pair, eV": {"r²SCAN": 1.58, "PBEsol": 1.6, "RPBE": 1.37, "optB86b-vdW": 1.56}, "activation energy at a fixed concentration of vacancies, eV": {"r²SCAN": 2.32, "PBEsol": 2.28, "RPBE": 2.06, "optB86b-vdW": 2.23}, "r²SCAN binding energy of a pair 4.72 Å apart, partly with the quicker settings, eV": 0.31, "the path's highest hop that moves the guest": {"in which": "the guest moves 0.92 Å", "its top over the lowest pair, eV": {"r²SCAN": 1.03, "PBEsol": 1.2, "RPBE": 0.96, "optB86b-vdW": 1.16}}, "directions": "That barrier is for travel in all three dimensions.", "agreement": "r²SCAN, PBEsol, RPBE and optB86b-vdW put the migration barrier from 3.43 to 3.90 eV, a spread of 12% of r²SCAN's value."}, "rates": {"about": "Each is log₁₀ of a rate in s⁻¹, as ν exp(−E/kT) with that functional's energy. ν is 12 THz, the frequency in a sine-shaped well of the limiting hop's r²SCAN height, length and mass. That leaves out the entropy and the number of equivalent hops, which can add two or more decades, and an error of 0.1 eV is 0.75 decades at 400 °C.", "one pair's passages over the highest saddle": {"100 °C": {"r²SCAN": -39.6, "PBEsol": -39.3, "RPBE": -33.2, "optB86b-vdW": -38.1}, "400 °C": {"r²SCAN": -16.1, "PBEsol": -15.9, "RPBE": -12.6, "optB86b-vdW": -15.3}, "800 °C": {"r²SCAN": -5.2, "PBEsol": -5.1, "RPBE": -3.0, "optB86b-vdW": -4.7}}}, "the lowest form, in r²SCAN": {"form": "The guest lies off the sites, 0.77 Å from the nearest. Empty or shared sites: N (0.8 Å from the guest), V (1.3 Å from the guest), N (3.1 Å from the guest). An atom of V (2.3 Å from the guest) lies off the sites, 1.94 Å from an atom of N.", "guest's nearest atoms' distances, Å": {"V": [2.25, 2.28, 2.29, 2.32, 2.66, 2.67], "N": [2.29, 2.36, 2.36, 2.87, 2.87]}, "guest's Bader charge, e": -0.75, "guest's Bader volume, Å³": 16.3, "guest's moment, μB": 0.0, "relaxation volume, Å³": 12.9, "atoms around the guest (x y z from it, Å)": "V -0.96 0.56 -1.95; V 2.03 0.53 0.90; V 0.57 -2.03 0.89; N 0.52 -0.31 2.21; V -1.68 0.55 1.50; N -2.30 -0.30 -0.45; N -0.88 2.12 -0.54; V 0.50 -1.89 -1.80; V 1.89 0.52 -1.80; N 1.91 2.08 -0.49; N -0.84 -2.70 -0.50; V 0.50 2.85 0.82; V -2.23 -1.92 0.78; N 0.50 -0.28 -3.10; N -0.83 2.14 2.22; N 3.23 -0.28 -0.48; N 1.87 -2.67 -0.48; V -2.23 -1.87 -1.81; V 0.51 2.87 -1.81"}, "the highest saddle, in r²SCAN": {"on a hop in which": "an atom of N moves 2.65 Å", "that atom's nearest atoms' distances, Å": {"V": [1.81, 1.87, 1.93, 2.1], "N": [2.22]}, "guest's nearest atoms' distances, Å": {"V": [2.19, 2.2, 2.24, 2.32, 2.49, 2.52], "N": [2.27, 2.71, 2.8]}, "guest's Bader charge, e": -0.99, "guest's Bader volume, Å³": 16.9, "guest's moment, μB": 0.0, "relaxation volume, Å³": 19.5, "atoms around the guest (x y z from it, Å)": "V 1.70 0.95 0.99; V -1.84 0.72 0.97; V -0.25 -2.01 0.97; N -0.25 -0.18 2.25; V 1.30 0.63 -1.81; V -1.62 0.65 -1.77; V -0.21 -1.79 -1.76; N 2.65 -0.35 -0.48; N -1.64 2.23 -0.42; N 1.15 -2.60 -0.43; N -2.99 -0.15 -0.43; N -1.58 -2.57 -0.43; N 2.39 1.85 -0.50; N -0.20 -0.17 -3.06; V -0.28 3.00 0.92; V 2.53 -1.79 0.88; N 1.13 2.28 2.25; N 2.57 -0.21 2.24; V -0.25 2.98 -1.73"}, "path": {"about": "Energies here are r²SCAN's with the quicker settings, over form A, which is the lowest with the final ones. These hops can be repeated without end, and each round advances the guest by 2.36 Å along [1 -1 0] on average.", "forms": {"A": {"energy, eV": 0.0, "form": "The guest lies off the sites, 0.77 Å from the nearest. Empty or shared sites: N (0.8 Å from the guest), V (1.3 Å from the guest), N (3.1 Å from the guest). An atom of V (2.3 Å from the guest) lies off the sites, 1.94 Å from an atom of N."}, "B": {"energy, eV": 0.66, "form": "The guest lies off the sites, 0.98 Å from the nearest. Empty sites: N (1.0 Å from the guest), N (1.9 Å from the guest)."}, "C": {"energy, eV": 0.68, "form": "The guest is on a site of N, 0.52 Å from its centre. Empty site: N (2.4 Å from the guest)."}, "D": {"energy, eV": 1.27, "form": "The guest is on a site of N, 0.46 Å from its centre. Empty site: N (4.6 Å from the guest)."}}, "hops": [{"from": "B", "to": "C", "in which": "the guest moves 0.87 Å", "top, eV": 1.32}, {"from": "C", "to": "D", "in which": "an atom of N moves 2.65 Å", "top, eV": 3.85}, {"from": "D", "to": "C", "in which": "an atom of N moves 2.65 Å", "top, eV": 3.85}, {"from": "C", "to": "C", "in which": "an atom of N moves 2.83 Å", "top, eV": 3.79}, {"from": "C", "to": "B", "in which": "the guest moves 0.87 Å", "top, eV": 1.32}, {"from": "B", "to": "B", "in which": "the guest moves 0.92 Å", "top, eV": 1.02}]}, "notes_on_the_results": {"doubts": ["In r²SCAN the guest and a vacancy on the N sites still attract by 0.31 eV when 4.72 Å apart. If that comes from the cell's size, that site's solution, binding and activation energies are off by up to as much.", "A host atom's hop limits the path, and atoms can take wrong sites well under its top. Cycles with two host atoms on wrong sites weren't tried, so the barrier is an upper bound.", "The host's atoms are arranged otherwise in the lowest pair than round the lone vacancy. The other methods take r²SCAN's choice for each, which may itself make their binding energies differ."]}, "run_times": ["r²SCAN relaxation of the perfect supercell, in our DFT code (128 atoms): 50 s on 16 vCPUs (AMD EPYC).", "r²SCAN single points at the full cutoff, on the fine mesh with a search for lower electronic states, and on the coarse mesh, in our DFT code, 8 runs (127 to 128 atoms): 29 to 78 s each on one H100.", "single points in PBEsol, RPBE, optB86b-vdW, in our DFT code, 4 runs (127 to 128 atoms): 11 to 102 s each on one H100.", "relaxations of a reference crystal or molecule in each functional, in our DFT code, 8 runs (1 to 2 atoms): 5 to 28 s each on 8 vCPUs (AMD EPYC, AMD EPYC 9755).", "a search for forms and paths with the learned potential PET-OMat-S 1.0, which only proposes structures (127 atoms): 675 s on 8 vCPUs (Intel Xeon).", "a stretch of the search for the lowest path, which is many r²SCAN relaxations and elastic bands, in our DFT code (127 atoms): 998 s on one H100.", "a search for single sites' forms with the learned potential PET-OMat-S 1.0, which only proposes structures, 2 runs (127 to 128 atoms): 88 to 530 s each on 4 vCPUs (AMD EPYC).", "r²SCAN relaxations of one site, in our DFT code, 2 runs (127 to 128 atoms): 49 to 258 s each on 8 vCPUs (AMD EPYC, AMD EPYC 9755)."]}